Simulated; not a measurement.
{"formula": "LaAu3F12", "space_group": "R-3c", "property": "electric field gradients and quadrupole couplings", "method": {"name": "r²SCAN", "program": "dft", "known_error": "These runs use's own PAW data, which differ from the ground state's."}, "notes": ["The gradients are for atoms at rest. Vzz is the tensor's principal value of largest size. A coupling is the size of eQVzz/h, for the isotope's tabulated quadrupole moment Q (Stone, IAEA, INDC(NDS)-0833, 2021). A site's number counts its element's sites in the structure's order.", "Spin–orbit coupling is left out, which can move the gradients at and beside Au. In our tests it moved some heavy elements' by next to nothing, and Bi's in Bi₂Se₃ by over half.", "The remaining notes are on the crystal's structure and ground state.", "In our tests on compounds of Rh, Ir, Pd, Pt or Au with oxygen or a halogen, the gap in r²SCAN was typically 30 to 50% narrower than HSE06's, which may itself be too wide.", "With spin–orbit coupling a gap in r²SCAN is usually too narrow, so it needn't be nearer the real one than the gap without."], "caution": "The crystal's structure or ground state is in some doubt; see the notes after the results.", "values": {"sites": {"La": {"Vzz_1e21_V_per_m2": -2.83, "asymmetry": 0.0, "isotope": "139La", "quadrupole_coupling_size_MHz": 14.1, "highest_NQR_line_MHz": 3.02}, "Au": {"Vzz_1e21_V_per_m2": -19.4, "asymmetry": 0.14, "Vzz_axis": "at 90° to its shortest bond (to F)", "isotope": "197Au", "quadrupole_coupling_size_MHz": 257, "highest_NQR_line_MHz": 129}, "F1": {"Vzz_1e21_V_per_m2": 21.7, "asymmetry": 0.1}, "F2": {"Vzz_1e21_V_per_m2": 26.7, "asymmetry": 0.12}, "F3": {"Vzz_1e21_V_per_m2": 22.3, "asymmetry": 0.1}}}, "structure": {"cell": {"a": 10.636, "c": 16.287}, "sites": [["La", "6a", 0, 0, 0.25], ["Au", "18e", 0.4118, 0, 0.25], ["F", "18e", 0.2283, 0, 0.25], ["F", "18e", 0.5909, 0, 0.25], ["F", "36f", 0.0146, 0.1629, 0.8614]], "relaxed_in": "r²SCAN", "starting_structure": "a calculated one from the Open Quantum Materials Database"}, "ground_state": {"method": "r²SCAN", "program": "dft", "energy_above_hull_meV_per_atom": 0, "magnetic_order": "none"}, "notes_on_the_results": {"notes": ["Among the atoms of Au, Vzz lies along 3 different directions.", "By Löwdin's projections in the DFT code, Au's d orbitals hold 8.80 electrons, and dxy + dx²−y² − (dxz + dyz)/2 − dz² is −0.91, with z along the axis of Vzz. These counts move charge from anions to cations, so they compare only between sites with like neighbours, and to about 0.03 electron. A positive imbalance makes Vzz more positive, but uneven p orbitals, which aren't counted, often outweigh it.", "The gradient at Au is less sure than the known error says. Those of linear gold(I) were 11 to 38% too small, and those of square-planar gold(III) up to 1.9 mm/s off, most of all where the measured one is near zero.", "The remaining notes are on the crystal's structure and ground state.", "The crystal's relaxation moved far from the starting structure.", "The ground state's band edges weren't searched for again with spin–orbit coupling, so its gap with that may be too wide."]}, "run_times": {"this_property": ["r²SCAN single point with electric field gradients (32 atoms, 80 k-points): 37 s on 4 vCPUs (Intel Xeon).", "r²SCAN single point (32 atoms, 80 k-points): 16 s on 16 vCPUs (AMD EPYC).", "Together these used 6.7 vCPU-minutes."]}}